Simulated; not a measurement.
{"formula": "CsCuZn2Cl6", "space_group": "C2/c", "property": "orbital make-up of the electronic states", "method": {"name": "r²SCAN+rVV10, with Löwdin's projections of the states", "program": "our DFT code", "known_error": "In our tests on 61 crystals, our DFT code and VASP agreed within 0.05 eV on a centre and 1 point on a share nine times in ten, but another choice of orbitals often changes a share by 10 to 60% of itself, and typically moves a centre by 0.1 eV, or by 0.3 for an early metal's d and 0.7 for a metal's p."}, "notes": ["Our DFT code projects the states on free atoms' orbitals, made orthogonal by Löwdin's method, and our own script averages over energy, so counts and shares are approximate.", "A shell's centre is the mean energy of the middle 80% of its filled states, over all its element's atoms, and its marks are the means around their 10% and 90% points. Its count includes its share of the bonds, so a formally empty shell has one too.", "In our tests against measurement (in arXiv:1505.05245 and arXiv:2007.11150), r²SCAN put the d states of Zn and Cd 1.6 to 3.2 eV too high.", "Energies are from the valence-band top, and states are counted down to −12 eV, or −17 for Cs 5p, Zn 3d and Cl 3p. A shell may have gaps between its marks, so its centre is a mean and needn't be a level. Weight in a distant band can pull a mark far out, and the centre too.", "The shares of the highest filled and the lowest empty state are means over any states that are degenerate with them. Those within 0.3 eV can differ, since a flatter band nearby can outweigh that state.", "The empty d shell of Cs isn't projected on, so the other atoms' shares take in part of that weight.", "These states are calculated without spin–orbit coupling, which would split Cs 5p.", "The remaining notes are on the crystal's structure and ground state.", "r²SCAN binds monovalent Cu in halides too weakly against divalent Cu and the metal, by 0.3 to 0.5 eV for each Cu atom in our tests against measurement. So it makes the real CuCl, CuBr and CuI unstable, and halides with less Cu too stable.", "r²SCAN+rVV10 puts Cu's and Ag's filled d levels too high, so such a compound's gap is typically 1 to 2 eV too narrow, and can close."], "caution": "Some of these results are doubtful; see the notes after them.", "structure": {"cell": {"a": 12.716, "b": 15.262, "c": 6.036, "beta": 96.26}, "sites": [["Cs", "4e", 0, 0.1189, 0.25], ["Cu", "4e", 0, 0.6577, 0.25], ["Zn", "8f", 0.1896, 0.4269, 0.1969], ["Cl", "8f", 0.1109, 0.3068, 0.036], ["Cl", "8f", 0.1371, 0.0831, 0.7769], ["Cl", "8f", 0.1287, 0.4408, 0.5459]], "relaxed_in": "r²SCAN+rVV10", "starting_structure": "a calculated one from the Alexandria database"}, "values": {"filled_shells": {"Cs 5p": {"electrons_per_atom": 6.0, "centre_eV": -7.72, "lower_mark_eV": -7.8, "upper_mark_eV": -7.3}, "Cu 3d": {"electrons_per_atom": 9.8, "centre_eV": -0.55, "lower_mark_eV": -2.3, "upper_mark_eV": -0.1}, "Zn 3d": {"electrons_per_atom": 10.0, "centre_eV": -6.96, "lower_mark_eV": -7.3, "upper_mark_eV": -5.5}, "Cl 3p": {"electrons_per_atom": 5.7, "centre_eV": -3.57, "lower_mark_eV": -6.0, "upper_mark_eV": -2.2}}, "shares_within_0.3_eV_of_the_valence_band_top_percent": {"Cu 3d": 74, "Cl 3p": 17, "the rest": 9}, "shares_within_0.3_eV_of_the_conduction_band_bottom_percent": {"Cl 3p": 12, "Cu 3d": 4, "the rest": 84}, "shares_of_the_highest_filled_state_percent": {"Cu 3d": 74, "Cl 3p": 19, "the rest": 7}, "shares_of_the_lowest_empty_state_percent": {"Cl 3p": 10, "Cu 3d": 5, "the rest": 85}}, "ground_state": {"method": "r²SCAN+rVV10", "program": "our DFT code", "energy_above_hull_meV_per_atom": 57, "magnetic_order": "none"}, "notes_on_the_results": {"notes": ["The highest energy at which Cs 5p holds most of the states is −7.61 eV, and the next band begins 0.25 eV above that.", "The rest of the states lies in shells that aren't named, such as most elements' outer s, or in no orbital, as between the atoms. At the conduction-band bottom it is so large that the named shells are a poor description. Most metals' empty p shells aren't projected on, so their neighbours' counts and shares take in part of that weight."]}, "run_times": {"this_property": ["Our DFT code, r²SCAN+rVV10 single point with density of states (20 atoms, 45 k-points, 360-point k-mesh for the density of states): 61 s on 16 vCPUs (Intel Xeon)."]}}